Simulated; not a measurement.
{"formula": "C12H22CaO14", "space_group": "C2", "property": "refractive index and optical absorption", "method": {"name": "r²SCAN+rVV10 by independent particles, moved to HSE06's gap, without excitons, local fields, phonons or spin–orbit coupling", "program": "dft", "known_error": "In our tests on 54 crystals with direct gaps over 1.2 eV, it missed the refractive index measured below the gap by 3% on average, while Abbe numbers were about a quarter too high, and absorption near the edge was often only half the measured."}, "notes": ["Local fields would lower the index and the absorption most for light polarised perpendicular to its layers. In our tests on four layered semiconductors, that index less the one within the layers was 0.2 to 0.6 too high, so a large birefringence may be half the real one, and a small one many times too small or of the wrong sign.", "The onsets share the error of HSE06's gap. In our tests on 19 crystals other than halides to which it gave over 6 eV, HSE06 missed the measured gap, mostly an edge of absorption, by 0.65 eV on average, and was usually too narrow.", "Coordinates of k are in the reciprocal axes of the conventional cell.", "The remaining notes are on the crystal's structure and ground state.", "The gap in r²SCAN+rVV10 is typically 20 to 30% too narrow, by our tests."], "structure": {"cell": {"a": 15.56, "b": 5.747, "c": 8.988, "beta": 100.54}, "sites": [["Ca", "2a", 0, 0.0054, 0], ["H", "4c", 0.0144, 0.8849, 0.3705], ["H", "4c", 0.0817, 0.5431, 0.0877], ["H", "4c", 0.12, 0.743, 0.8236], ["H", "4c", 0.1151, 0.5696, 0.3626], ["H", "4c", 0.1289, 0.1958, 0.2562], ["H", "4c", 0.1209, 0.9739, 0.4608], ["H", "4c", 0.1163, 0.0625, 0.6648], ["H", "4c", 0.1882, 0.4134, 0.6168], ["H", "4c", 0.2116, 0.9058, 0.1873], ["H", "4c", 0.2242, 0.5286, 0.0865], ["H", "4c", 0.2491, 0.3587, 0.389], ["C", "4c", 0.0801, 0.9279, 0.3529], ["C", "4c", 0.118, 0.7177, 0.2863], ["C", "4c", 0.1201, 0.3129, 0.8392], ["C", "4c", 0.1472, 0.0753, 0.7844], ["C", "4c", 0.2122, 0.7623, 0.2681], ["C", "4c", 0.2467, 0.051, 0.7941], ["O", "4c", 0.064, 0.6771, 0.1435], ["O", "4c", 0.0716, 0.1215, 0.252], ["O", "4c", 0.0956, 0.3185, 0.9651], ["O", "4c", 0.1156, 0.9, 0.8698], ["O", "4c", 0.1248, 0.4842, 0.7541], ["O", "4c", 0.2354, 0.3399, 0.2788], ["O", "4c", 0.2382, 0.3301, 0.5885]], "relaxed_in": "r²SCAN+rVV10", "starting_structure": "a measured one from the Crystallography Open Database"}, "values": {"refractive_index_at_long_wavelengths": 1.59, "electronic_permittivity": 2.53, "refractive_index_at_589_nm": 1.6, "refractive_index_at_589_nm_by_polarisation": {"at 24° from a": 1.55, "along b": 1.6, "at 13° from c": 1.65}, "birefringence_at_long_wavelengths": 0.09, "birefringence_at_589_nm": 0.095, "abbe_number": 72, "onset_of_direct_absorption_at_1_per_μm_eV": 6.76, "onset_above_band_gap_eV": 0.15, "onset_of_direct_absorption_at_10_per_μm_eV": 7.67, "direct_absorption_at_589_nm_per_μm": 0, "efficiency_of_an_ideal_solar_cell_0.5_μm_thick_by_direct_absorption_percent": 0.0}, "ground_state": {"method": "r²SCAN+rVV10", "program": "dft", "energy_above_hull_meV_per_atom": 182, "magnetic_order": "none"}, "notes_on_the_results": {"notes": ["Every transition is moved up by 1.33 eV, which makes the least direct gap 6.72 eV, as in HSE06. The band gap in HSE06 is 6.61 eV, and without phonons nothing is absorbed between the two.", "The transition across r²SCAN+rVV10's least direct gap, at the zone-boundary point k = (1, 0, 0), is weak: its Kane energy 2|p|²/m is 0.17 eV, as a mean over polarisations. The first transition at that point whose mean Kane energy is 1 eV or more lies 2.72 eV higher.", "Some polarisation reaches 1 per μm at 6.73 eV, and at 6.82 eV all of them do, a spread of 0.09 eV. The first polarisation lies at 39° from c and the last at 40° from c, 79° apart.", "Up to 14 eV, the mean ε₂, smoothed, has peaks of 0.31 at 7.0 eV and 1.5 at 8.1 eV.", "The remaining notes are on the crystal's structure and ground state.", "Its volume ends 6% smaller than in the measured structure from which it began. The calculation leaves out thermal and zero-point expansion."]}, "run_times": {"this_property": ["HSE06 single point with band energies (49 atoms, 16 k-points, bands at 5 k-points): 58 s on 16 vCPUs (AMD EPYC).", "r²SCAN+rVV10 single point with independent-particle optics, 2 runs (49 atoms, 50 k-points): 45 s (1 k-point for the optics, 79 empty bands) and 6.0 min (111 empty bands) on 16 vCPUs (AMD EPYC).", "Together these used 2.0 vCPU-hours."]}}